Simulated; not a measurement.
{"formula": "Ti4Pd4Au", "space_group": "I4/mmm", "property": "magnetic ground state among collinear orders", "method": {"name": "r²SCAN", "program": "dft", "known_error": "On metals with no moment on V to Ni or in an f shell in our tests, it told rightly whether a magnet has a net moment or is an antiferromagnet in 4 of 7, gave moments to 7 of 18 that have no magnetic order, and made weak magnets' moments several times too large. Its competing phases and elements may have used any of our builds. Put on one zero, their energies agreed within 0.13 meV per atom in nine of ten, but about one magnetic run in fifty ended in another state."}, "notes": ["The moments are spins alone, and a site's is that within a sphere whose radius is about 0.4 of its atom's shortest bond.", "The values with spin–orbit coupling rest on a further run, with no atom moved and the spins started along c. All the others leave it out.", "The polarisation is averaged over about 0.1 eV."], "caution": "Some of these results are doubtful; see the notes after them.", "structure": {"cell": {"a": 8.435, "c": 3.959}, "sites": [["Ti", "8i", 0.3289, 0, 0], ["Pd", "8h", 0.3305, 0.3305, 0], ["Au", "2a", 0, 0, 0]], "relaxed_in": "r²SCAN", "starting_structure": "a calculated one from the Alexandria database"}, "values": {"magnetic_order": "ferromagnetic", "kind_of_order_is_decided_in_this_method": false, "net_moment_μB_per_formula_unit": 2.17, "magnetisation_T": 0.18, "site_moments_μB": {"Ti": 0.37, "Pd": 0.07, "Au": 0.04}, "spin_polarisation_at_fermi_level_percent": 34, "with_spin_orbit": {"sizes_of_spin_moments_μB": {"Ti": 0.38}, "net_spin_moment_μB_per_formula_unit": 2.19}, "without_it_on_the_same_k_points": {"sizes_of_spin_moments_μB": {"Ti": 0.38}, "net_spin_moment_μB_per_formula_unit": 2.2}, "list_of_orders": [{"order": "parallel spins", "energy_meV_per_magnetic_atom": 0}, {"order": "spins opposed in half of the Ti–Ti pairs at 2.84 Å and half at 3.92 Å", "energy_meV_per_magnetic_atom": 2.4}, {"order": "spins opposed in none of the Ti–Ti pairs at 2.84 Å and half at 3.92 Å (0.2 μB on Ti)", "energy_meV_per_magnetic_atom": 4.3}, {"order": "no moments", "energy_meV_per_magnetic_atom": 5.1}]}, "ground_state": {"method": "r²SCAN", "program": "dft", "energy_above_hull_meV_per_atom": 92}, "notes_on_the_results": {"notes": ["By their coarse meshes of k-points, the list's energies can be several meV off.", "The magnetic order is undecided, since the lowest states are too close to rank with confidence. One of them has opposed spins and no net moment, and the values are for another. DFT often gives a metal weak moments that the real one lacks, so this one's may not be real.", "No state is clearly lower than this one, of those found from 13 collinear starts. The list's distances and energies, per Ti, are from rougher runs with fewer k-points, on the structure relaxed from parallel spins. With the two compared states relaxed and with the full k-points, the best other state lies 0.3 meV per Ti lower. That is so slight that parallel spins are shown by convention."]}}